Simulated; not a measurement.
{"formula": "InIrO4", "space_group": "P2/c", "property": "magnetic moments under pressure", "method": {"name": "r²SCAN, from cells of slightly less and more volume with the shape and atoms relaxed, at 0 K", "program": "dft", "known_error": "In our tests of r²SCAN on three strongly magnetic metals, the net moment's fall with pressure was within 12% of the measured one in two of them, but three times too small in YFe₂, and in 29 crystals whose d ln m/d ln V was 1 or more, another meta-GGA found no magnetic order in half, and typically differed by a factor of two in the rest."}, "notes": ["The values leave out spin–orbit coupling.", "The remaining notes are on the crystal's structure and ground state.", "Without a U, r²SCAN can turn an insulating oxide or halide with moments into a metal.", "The magnetic orders were compared without spin–orbit coupling, which is strong on Ir, and can change which is lowest.", "r²SCAN can give a metal moments that are too large, or that the real one lacks, and can choose the wrong order."], "caution": "Some of these results are doubtful; see the notes after them.", "structure": {"cell": {"a": 4.616, "b": 5.768, "c": 5.313, "beta": 92.75}, "sites": [["In", "2e", 0, 0.1615, 0.25], ["Ir", "2f", 0.5, 0.6448, 0.25], ["O", "4g", 0.2467, 0.1269, 0.596], ["O", "4g", 0.2839, 0.3967, 0.0607]], "relaxed_in": "r²SCAN", "starting_structure": "a calculated one from the Open Quantum Materials Database"}, "values": {"log_moment_slope_with_log_volume": 0.38, "hydrostatic_bulk_modulus_GPa": 183}, "ground_state": {"method": "r²SCAN", "program": "dft", "energy_above_hull_meV_per_atom": 81, "magnetic_order": "antiferromagnetic"}, "notes_on_the_results": {"notes": ["With 2% less and more volume (steps of 0.02 in ln V), and the shape and atoms relaxed, in the same magnetic order, the pressure changes by +3.83 and −3.49 GPa, which is a bulk modulus of 183 GPa. Each 1% of volume changes a by 0.53%, b by 0.31% and c by 0.16%, and the angles too.", "The integral of the spin density's size, which is 0.30 μB per atom, changes by −0.77% when squeezed and by +0.74% when stretched, so d ln m/d ln V is 0.38.", "Its elastic constants didn't settle whether the structure is mechanically stable, and these results are for it with its symmetry kept.", "The remaining notes are on the crystal's structure and ground state.", "Another structure of this formula, one from OQMD in space group P2_1/c, lies 56 meV per atom below the crystal.", "By the formula's charges, its Ir has four 5d electrons, and in an octahedron spin–orbit coupling usually leaves such an ion with no moment (J = 0). So the real crystal may well have no moments on Ir, and no order of them. In our tests K₂OsBr₆ and Ba₂YIrO₆ kept their moments even with the coupling, though both are really non-magnetic (Warzanowski et al., doi:10.1103/PhysRevB.108.125120, 2023; and Hammerath et al., arXiv:1707.06027, 2017)."]}, "run_times": {"this_property": ["r²SCAN relaxation in a fixed cell, 7 runs (24 atoms, 336 k-points, spin-polarised): from 39 s (4 steps) to 77 s (5 steps) on 16 vCPUs (AMD EPYC), summing to 6.8 min."]}}